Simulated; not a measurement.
{"formula": "CaMg3Pt2", "space_group": "C2/m", "property": "orbital make-up of the electronic states", "method": {"name": "r²SCAN, with Löwdin's projections of the states", "program": "our DFT code", "known_error": "In our tests on 61 crystals, our DFT code and VASP agreed within 0.05 eV on a centre and 1 point on a share nine times in ten, but another choice of orbitals often changes a share by 10 to 60% of itself, and typically moves a centre by 0.1 eV, or by 0.3 for an early metal's d and 0.7 for a metal's p."}, "notes": ["Our DFT code projects the states on free atoms' orbitals, made orthogonal by Löwdin's method, and our own script averages over energy, so counts and shares are approximate.", "A shell's centre is the mean energy of the middle 80% of its filled states, over all its element's atoms, and its marks are the means around their 10% and 90% points. Its count includes its share of the bonds, so a formally empty shell has one too.", "Energies are from the Fermi level, and states are counted down to −12 eV. A shell may have gaps between its marks, so its centre is a mean and needn't be a level. Weight in a distant band can pull a mark far out, and the centre too.", "Densities of states are of both spins, and are converged to about 5%, except beside narrow peaks and in dips. Those at the Fermi level are averaged over about 0.1 eV, so beside a steep edge they take in its tail.", "The empty d shell of Ca is projected on for the shares, and not for the counts.", "The d shell of Ca is wide enough to take in part of the neighbours' states, so its weight at the Fermi level can be too high.", "These states are calculated without spin–orbit coupling, which would split Pt 5d."], "caution": "Some of these results are doubtful; see the notes after them.", "values": {"filled_shells": {"Pt 5d": {"electrons_per_atom": 9.6, "centre_eV": -3.12, "lower_mark_eV": -4.0, "upper_mark_eV": -2.4}}, "states_at_the_fermi_level_per_eV_per_atom": 0.36, "mean_states_per_eV_per_atom_in_ranges_from_the_fermi_level": {"−1.5 to 0 eV": 0.31, "−0.3 to 0 eV": 0.35, "0 to 0.3 eV": 0.38, "0 to 1.5 eV": 0.43}, "shares_at_the_fermi_level_percent": {"Ca 3d": 16, "Pt 5d": 12, "the rest": 73}, "states_at_the_fermi_level_per_eV_per_atom_of_its_element": {"Ca 3d": 0.34, "Pt 5d": 0.13}}, "structure": {"cell": {"a": 17.481, "b": 4.182, "c": 10.552, "beta": 105.77}, "sites": [["Ca", "2a", 0, 0, 0], ["Ca", "4i", 0.156, 0, 0.7045], ["Mg", "2d", 0, 0.5, 0.5], ["Mg", "4i", 0.0451, 0, 0.3352], ["Mg", "4i", 0.2174, 0, 0.3965], ["Mg", "4i", 0.3231, 0, 0.0339], ["Mg", "4i", 0.3767, 0, 0.7937], ["Pt", "4i", 0.1961, 0, 0.1364], ["Pt", "4i", 0.3631, 0, 0.5396], ["Pt", "4i", 0.4657, 0, 0.2166]], "relaxed_in": "r²SCAN", "starting_structure": "a calculated one from the Alexandria database"}, "ground_state": {"method": "r²SCAN", "program": "our DFT code", "energy_above_hull_meV_per_atom": 77, "magnetic_order": "none"}, "notes_on_the_results": {"notes": ["Within 1.5 eV of the Fermi level the density of states, per eV and atom and averaged over about 0.1 eV, is highest (0.50) at +1.10 eV. Within 1.5 eV of the Fermi level it is lowest (0.28) at −0.80 eV.", "The rest of the states lies in shells that aren't named, such as most elements' outer s, or in no orbital, as between the atoms. At the Fermi level it is so large that the named shells are a poor description. Most metals' empty p shells aren't projected on, so their neighbours' counts and shares take in part of that weight."]}, "run_times": {"this_property": ["Our DFT code, r²SCAN single point with density of states, 2 runs (18 atoms, 324 k-points, 1,792-point k-mesh for the density of states): 3.9 to 4.8 min each on 16 vCPUs (Intel Xeon).", "Of these, the runs added for the analysis of the shells (methods run: r²SCAN) used 62 vCPU-minutes.", "Of these, the runs added for the analysis of the Fermi level (methods run: r²SCAN) used 76 vCPU-minutes.", "A calculation may also rest on runs that weren't added for it."]}}